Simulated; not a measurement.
{"formula": "Al2SiO5", "space_group": "Pnma", "property": "lattice thermal conductivity", "of": {"temperature_K": 600}, "method": {"name": "the phonons' Boltzmann equation with three-phonon, four-phonon and isotope scattering, and wave-like tunnelling between branches, on forces from r²SCAN", "program": "The DFT code, phono3py 4.13 and FourPhonon 1.3, with our own scripts for the force constants", "known_error": "In our test of r²SCAN near 300 K on 44 crystals that are bonded in three dimensions, it lay typically 13% above single crystals' measured values and 50% above polycrystals', and one in ten was off by a factor of 2."}, "notes": ["The conductivity is a mean over directions, for the perfect lattice as it is at 0 K, whether or not that survives to this temperature.", "The force constants were fitted to the forces in 46 randomly displaced supercells, with Born charges found by perturbation theory with r²SCAN.", "The strongest bonds set the cubic forces' share, which says little of a loosely held atom.", "The carriers' medians are weighted by the heat that each mode carries, and that of the free path needn't be the product of the other two. These medians follow whichever modes still carry the heat, so more scattering can raise them.", "The carriers' speed along a direction is only its part that way, and the figures that name no direction are of the mean.", "Branches are counted from the lowest at each wavevector.", "The phonons' mesh has 175 wavevectors, and a listed mode's share of the heat is that of all its equivalent wavevectors together. The modes nearest Γ also stand for the longer waves that the mesh misses, so their shares, and those of the lowest frequencies, depend on the mesh.", "Tunnelling between branches is in the conductivity, and is left out of the shares of the heat and of the medians. Tunnelling isn't calculated again for any figure in grains, with one isotope or without four-phonon scattering.", "The grains' walls are taken to scatter every phonon.", "Wavevectors q are in the reciprocal axes of the conventional cell.", "The remaining notes are on the crystal's structure and ground state.", "The gap in r²SCAN is typically 20 to 30% too narrow, by our tests."], "structure": {"cell": {"a": 7.68, "b": 5.767, "c": 7.499}, "sites": [["Al", "4a", 0, 0, 0], ["Al", "4c", 0.1549, 0.25, 0.3575], ["Si", "4c", 0.3403, 0.25, 0.8464], ["O", "4c", 0.0017, 0.25, 0.5231], ["O", "4c", 0.0665, 0.25, 0.1431], ["O", "4c", 0.4091, 0.25, 0.6399], ["O", "8d", 0.2227, 0.0143, 0.8742]], "relaxed_in": "r²SCAN", "starting_structure": "a measured one from the Crystallography Open Database"}, "values": {"conductivity_W_per_m_K": 8.9, "conductivity_by_axis_W_per_m_K": {"a": 6.7, "b": 14, "c": 6.5}, "isotopically_pure_conductivity_W_per_m_K": 9.0, "conductivity_in_100_nm_grains_W_per_m_K": 6.9, "lattice_thermal_diffusivity_mm2_per_s": 2.6, "isochoric_heat_capacity_MJ_per_m3_K": 3.43, "heat_carriers": {"median_free_path_nm": 20, "median_speed_km_per_s": 4.5, "median_lifetime_ps": 4.0, "percent_of_heat_capacity_that_carries_half_the_heat": 0.97}, "heat_carriers_along_the_best_direction": {"median_speed_km_per_s": 3.6, "median_lifetime_ps": 2.9, "percent_of_heat_capacity_that_carries_half_the_heat": 1.1}, "heat_carriers_along_the_worst_direction": {"median_speed_km_per_s": 3.0, "median_lifetime_ps": 5.2, "percent_of_heat_capacity_that_carries_half_the_heat": 0.34}, "frequency_below_which_heat_is_carried_cm-1": {"50%": 116, "90%": 389}, "percent_of_heat_by_frequency_cm-1": {"0 to 100": 41, "100 to 200": 29, "200 to 300": 12, "300 to 400": 8, "400 to 500": 4, "500 to 600": 3, "over 600": 3}, "percent_of_heat_by_branch": {"1": 21, "2": 21, "3": 13, "4": 6, "5": 2, "6": 1, "7 to 96": 36}, "modes_that_carry_the_most_heat": [{"branch": 2, "at": "q = (1/5, 0, 0)", "equivalent_wavevectors": 2, "frequency_cm-1": 53, "speed_km_per_s": 6.0, "lifetime_ps": 31, "percent_of_heat": 3.8}, {"branch": 2, "at": "q = (0, 1/7, 0)", "equivalent_wavevectors": 2, "frequency_cm-1": 50, "speed_km_per_s": 6.0, "lifetime_ps": 32, "percent_of_heat": 3.7}, {"branch": 1, "at": "q = (0, 1/7, 0)", "equivalent_wavevectors": 2, "frequency_cm-1": 40, "speed_km_per_s": 4.8, "lifetime_ps": 38, "percent_of_heat": 2.9}, {"branch": 3, "at": "q = (0, 1/7, 0)", "equivalent_wavevectors": 2, "frequency_cm-1": 91, "speed_km_per_s": 11, "lifetime_ps": 7.4, "percent_of_heat": 2.7}, {"branch": 2, "at": "q = (1/5, 0, 1/5)", "equivalent_wavevectors": 4, "frequency_cm-1": 67, "speed_km_per_s": 5.3, "lifetime_ps": 16, "percent_of_heat": 2.7}, {"branch": 1, "at": "q = (0, 0, 1/5)", "equivalent_wavevectors": 2, "frequency_cm-1": 43, "speed_km_per_s": 4.7, "lifetime_ps": 32, "percent_of_heat": 2.6}, {"branch": 2, "at": "q = (0, 1/7, 1/5)", "equivalent_wavevectors": 4, "frequency_cm-1": 74, "speed_km_per_s": 5.6, "lifetime_ps": 14, "percent_of_heat": 2.5}, {"branch": 1, "at": "q = (1/5, 1/7, 1/5)", "equivalent_wavevectors": 8, "frequency_cm-1": 71, "speed_km_per_s": 4.7, "lifetime_ps": 9.4, "percent_of_heat": 2.2}], "heat_capacity_weighted_anharmonic_linewidth_percent_of_frequency": 2.0, "cubic_forces_at_classical_thermal_displacements_percent_of_harmonic": 17, "four_phonon_percent_of_heat_carrying_phonons_scattering": 13, "tunnelling_percent_of_conductivity": 14}, "ground_state": {"method": "r²SCAN", "program": "dft", "energy_above_hull_meV_per_atom": 0, "magnetic_order": "none"}, "notes_on_the_results": {"notes": ["The conductivity would be 16% higher without four-phonon scattering, and unchanged in the relaxation-time approximation.", "Our own correction for the longest sound waves, which phono3py's mesh samples poorly, gives 13% of the conductivity.", "A separate calculation of its harmonic spectrum, by frozen waves, found no imaginary mode at its own wavevectors."]}, "run_times": {"this_property": ["Drawing of randomly displaced supercells: 3 s on 4 vCPUs (Intel Xeon).", "r²SCAN single point, 50 runs: from 7 s (96 atoms, 4 k-points) to 33 s (160 atoms, 2×2×2 k-mesh) on 16 vCPUs, summing to 12 min.", "r²SCAN DFPT permittivity and Born charges with their ground state (32 atoms, 36 k-points, 36-point k-mesh for the density and further k-points of its own for the field's response): 14 s on 16 vCPUs (AMD EPYC).", "phono3py and FourPhonon, phonon Boltzmann transport with three-phonon scattering and randomly sampled four-phonon processes, after a fit of force constants to given forces (32 atoms, 175 three-phonon q-points): 6.0 min on 16 vCPUs (Intel Xeon).", "Together these used 4.9 vCPU-hours."]}}